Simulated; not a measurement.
{"formula": "HfTa5Mn4", "space_group": "P4/mmm", "property": "optical response and colour of a metal", "method": {"name": "r²SCAN", "program": "dft", "known_error": "In our tests on 21 metals, its reflectance near 633 nm missed the measured one by 4 percentage points in the median, but by 19 to 28 in copper, TiN and AuAl₂, and in an earlier test by 38 in VN."}, "notes": ["The spectrum is that of independent particles, without local fields or spin–orbit coupling. The free electrons' damping isn't calculated, but taken as 0.1 eV. The transitions between bands are smeared by 0.1 eV, and their lifetimes, which would smooth peaks and dips, are left out.", "A reflectance is a flat surface's at normal incidence, and the colour is that of its mirror reflection in daylight. They and ε are means over polarisations. The film is free-standing and has that mean ε, and the sunlight is AM1.5G. The sphere is far smaller than the wavelength, and a value for a range is a mean over photon energy.", "The lowest plasmon is taken as the first energy at which ε₁ rises through zero with an ε₂ under 2, or under 5 if that zero is sharp. The strongest peak of energy loss can lie far higher. Over 8 eV ε₁ often grazes zero, so the plasmon can be many eV wide, and another zero could have counted. Its energy hasn't been tested against measurement."], "structure": {"cell": {"a": 3.063, "c": 16.25}, "sites": [["Hf", "1a", 0, 0, 0], ["Ta", "1d", 0.5, 0.5, 0.5], ["Ta", "2h", 0.5, 0.5, 0.1274], ["Ta", "2h", 0.5, 0.5, 0.3134], ["Mn", "2g", 0, 0, 0.2197], ["Mn", "2g", 0, 0, 0.4066]], "relaxed_in": "r²SCAN", "starting_structure": "a calculated one from the Alexandria database"}, "values": {"unscreened_plasma_energy_of_free_electrons_eV": 3.78, "least_unscreened_plasma_energy_over_polarisations_eV": 3.01, "polarisation_of_plasmon_and_onset": "across c", "lowest_plasmon_eV": 21.15, "interband_onset_eV": null, "reflectance_percent": {"450 nm": 58, "550 nm": 57, "633 nm": 57, "650 nm": 57}, "permittivity_at_633_nm": {"ε1": 12, "ε2": 32}, "interband_ε2": {"0.5 eV": 53, "0.75 eV": 29, "1 eV": 27, "1.25 eV": 25, "1.5 eV": 30, "2 eV": 31, "3 eV": 27, "5 eV": 15}, "colour_CIELAB": {"L*": 80, "a*": 0, "b*": -1, "C*": 1}, "sunlight_absorbed_by_an_opaque_piece_percent": 42, "daylight_through_a_10_nm_film_percent": 13, "width_of_hyperbolic_range_eV": 0.0, "absorption_of_a_small_sphere_in_water_um2_per_um3": {"400 to 700 nm": 8.0, "700 to 1350 nm": 3.5}, "mean_interband_ε2_from_800_to_2500_nm": 30}, "ground_state": {"method": "r²SCAN", "program": "dft", "energy_above_hull_meV_per_atom": 57, "magnetic_order": "none"}, "notes_on_the_results": {"notes": ["The free electrons' plasma energy is 3.78 eV (4.1 across c and 3.0 along c). The plasmon is given for light polarised across c, where the crystal conducts best. That polarisation's ε₁ first rises through zero at 0.81 eV, but with an ε₂ of 27 that is too damped to count as a plasmon. The lowest zero that is sharp, or has little loss, is the plasmon at 21.15 eV.", "Up to 8 eV, the mean ε₂ of the transitions between bands has a local peak of 32 at 1.8 eV. For light polarised across c, the ε₂ of the transitions between bands is already over 1 at 0.3 eV, the lowest energy that is looked at, so no onset is given. A clear window, in which it stays under 1 just above the plasmon, is looked for only where the plasmon lies under 5 eV.", "The absorption of a small sphere of it in water has no strong, clear peak between 0.5 and 5 eV, but rises to 37 μm² per μm³ by 5 eV. The sphere's plasmon needs ε₁ near −3.5 and a small ε₂.", "From 2.84 eV to 3.13 eV, ε₁ is negative for one polarisation and positive for another, and that is the widest of several such stretches. But to count as hyperbolic it has to be larger in size than ε₂ in both, and no such range is 0.05 eV wide. Within that stretch it comes nearest at 3.01 eV, where ε is −2.7 + 26i across c and 2.9 + 27i along c."]}, "run_times": {"this_property": ["r²SCAN single point with independent-particle optics (10 atoms, 392 k-points, 174 bands, k·p interpolation between the k-points): 2.0 min on 4 vCPUs (AMD EPYC)."]}}